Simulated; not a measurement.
{"formula": "C6H10EuN3O11P2", "space_group": "C2/c", "property": "effective masses", "method": {"name": "r²SCAN+rVV10 without spin–orbit coupling or phonons, as the bare bands' conductivity masses, averaged over each edge's carriers at 300 K", "program": "The DFT code and BoltzTraP2 26.3.1"}, "notes": ["A carrier's mass is the harmonic mean over directions.", "The distance to the next band is the least at one k-point, among the states within 0.1 eV of the edge.", "The masses are averaged over magnetic domains.", "Spin–orbit coupling on its heavy atoms can change the masses markedly.", "The moments are held in their order, which a real crystal may have lost at 300 K. Another order, even of nearly the same energy, can halve or double a heavy mass.", "Values are capped at 50 mₑ. A heavier mass is only rough, and the interpolation's noise can make it far too light.", "The remaining notes are on the crystal's structure and ground state.", "r²SCAN puts Eu's filled 4f levels too high, which narrows the gap of a compound of divalent Eu or closes it, and its volume can be 5% too small. It also binds trivalent Eu too weakly, by about 0.6 eV for each Eu atom beyond its usual error, in our test against measurement.", "Beside the open 4f shell of trivalent Ce, Eu or Yb, the gap in r²SCAN+rVV10 usually opens at the 4f levels, and was 4 to 8 times too narrow in our tests on five oxides.", "r²SCAN+rVV10 can choose the wrong magnetic order, or give one to a crystal that really has none."], "caution": "Some of these results are doubtful; see the notes after them.", "values": {"electron_mass_mₑ": "over 50", "electron_masses_by_direction_mₑ": {"along a": "over 50", "along b": "over 50", "normal to the ab plane": "over 50"}, "electron_density_of_states_mass_mₑ": 19, "effective_density_of_conduction_states_at_300_K_per_cm3": 2.1e+21, "distance_to_the_next_conduction_band_of_its_spin_eV": 0.01, "hole_mass_mₑ": 37, "hole_masses_by_direction_mₑ": {"along b": 18, "at 12° from the normal to the bc plane": "over 50", "at 12° from c": "over 50"}, "hole_density_of_states_mass_mₑ": 18, "effective_density_of_valence_states_at_300_K_per_cm3": 1.9e+21, "distance_to_the_next_valence_band_of_its_spin_eV": 0.0}, "structure": {"cell": {"a": 13.621, "b": 10.702, "c": 9.959, "beta": 108.31}, "sites": [["Eu", "4e", 0, 0.1346, 0.25], ["C", "8f", 0.1416, 0.2377, 0.9236], ["C", "8f", 0.1796, 0.2555, 0.697], ["C", "8f", 0.1815, 0.2365, 0.0815], ["P", "8f", 0.1549, 0.0999, 0.6197], ["O", "4e", 0, 0.5371, 0.25], ["O", "8f", 0.0649, 0.3609, 0.3462], ["O", "8f", 0.0772, 0.0354, 0.6741], ["O", "8f", 0.1166, 0.2244, 0.1447], ["O", "8f", 0.1294, 0.1144, 0.4618], ["O", "8f", 0.2386, 0.4723, 0.3188], ["N", "4e", 0, 0.4223, 0.25], ["N", "8f", 0.2182, 0.2507, 0.8511], ["H", "8f", 0.0871, 0.3157, 0.8932], ["H", "8f", 0.0976, 0.1513, 0.89], ["H", "8f", 0.1084, 0.3103, 0.6644], ["H", "8f", 0.1822, 0.4353, 0.3476], ["H", "8f", 0.2364, 0.3027, 0.6583]], "relaxed_in": "r²SCAN+rVV10", "starting_structure": "a measured one from the Crystallography Open Database"}, "ground_state": {"method": "r²SCAN+rVV10", "program": "dft", "energy_above_hull_meV_per_atom": 301, "magnetic_order": "antiferromagnetic"}, "notes_on_the_results": {"notes": ["Electrons: 540 mₑ along a, 880 along b and 11000 normal to the ab plane, with a harmonic mean of 970. Their density-of-states mass, with all bands and valleys, is 19.3 mₑ. At the edge's own wavevector, the next band of its spin lies 0.02 eV higher. Among the states within 0.1 eV of the edge, that vertical distance falls to about 0.01 eV.", "Holes: 18.3 mₑ along b, 52 at 12° from the normal to the bc plane and 140 at 12° from c, with a harmonic mean of 37.0. Their density-of-states mass, with all bands and valleys, is 17.7 mₑ. At the edge's own wavevector, the next band of its spin lies 0.02 eV lower. Among the states within 0.1 eV of the edge, that vertical distance falls to zero.", "The gap of these bands, 0.59 eV, is well under HSE06's, 2.99, so their edges may be other states than the real ones, or have other shapes.", "The magnetic cell is twice as large as the crystal's primitive cell. That folds the bands, so the next band can be the same one, brought from another wavevector.", "The remaining notes are on the crystal's structure and ground state.", "Its Eu has a moment of about 6 μB, which marks it as trivalent, or nearly so. The real trivalent ion has no moment in its ground state, since its orbital moment, which is left out here, cancels its spin. r²SCAN+rVV10 also puts its one empty majority-spin 4f level at or just above the Fermi level, which closes any real gap or makes it far too narrow.", "In its magnetic order, a distortion strains the crystal by up to 0.6% and shifts atoms by up to 0.05 Å, which is averaged out in the structure that is given."], "on_the_method": {"known_error": "We have no test on magnets or on bands as narrow as its electrons' and holes', whose masses depend strongly on the functional, and whose real carriers often hop as small polarons."}}, "run_times": {"this_property": ["r²SCAN+rVV10 single point with band energies, 7 runs (132 atoms, 36 k-points, spin-polarised): from 1.9 min (bands at 2 k-points) to 11 min (bands at 160 k-points) on 16 vCPUs (AMD EPYC), summing to 52 min.", "BoltzTraP2, band interpolation and Boltzmann transport (132 atoms, 32 bands, 164 irreducible k-points): 4 s on 4 vCPUs (AMD EPYC).", "Together these used 14 vCPU-hours."]}}